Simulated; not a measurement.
{"formula": "Gd2Ni2Al", "space_group": "Immm", "property": "Mössbauer parameters", "of": {"nucleus": "155Gd"}, "method": {"name": "r²SCAN", "program": "dft", "known_error": "In our tests its isomer shifts missed 17 measured ones by 0.02 mm/s on average, of a range of 0.7."}, "notes": ["The parameters are for atoms at rest. Velocities are for the γ ray of 86.5 keV. The coupling is eQVzz, for the ground level's tabulated quadrupole moment Q of +1270 mb (Stone, IAEA, INDC(NDS)-0833, 2021).", "The isomer shift is against a source in SmPd₃, from the density at the nucleus by a straight line that is fitted to the measured shifts of 17 sites. Thirteen of those sites are in closely related silicides, and none is in an oxide. In our tests on three metals, Vzz was 0.4 to 1.6 times the measured one.", "Spin–orbit coupling is left out, which can move the gradients at and beside Gd. In our tests it moved some heavy elements' by next to nothing, and Bi's in Bi₂Se₃ by over half.", "The gradients are those of the magnetic state, whose order, uneven filling of the orbitals or slight distortion can give a site a gradient or an asymmetry that the structure's symmetry forbids.", "The remaining notes are on the crystal's structure and ground state.", "r²SCAN can choose the wrong magnetic order in a metal."], "caution": "The crystal's structure or ground state is in some doubt; see the notes after the results.", "values": {"sites": {"Gd": {"isomer_shift_mm_per_s": 0.13, "quadrupole_coupling_mm_per_s": 3.79, "Vzz_1e21_V_per_m2": 8.62, "asymmetry": 0.4, "Vzz_axis": "along b"}}}, "structure": {"cell": {"a": 4.172, "b": 5.379, "c": 8.435}, "sites": [["Gd", "4i", 0, 0, 0.2986], ["Ni", "4g", 0, 0.2624, 0], ["Al", "2b", 0, 0.5, 0.5]], "relaxed_in": "r²SCAN", "starting_structure": "a calculated one from the Materials Project"}, "ground_state": {"method": "r²SCAN", "program": "dft", "energy_above_hull_meV_per_atom": 0, "magnetic_order": "antiferromagnetic", "kind_of_order_is_decided_in_this_method": false}, "notes_on_the_results": {"notes": ["No hyperfine field is given, since in our tests at Eu and Gd its contact part was 3 to 8 times the whole measured field.", "The remaining notes are on the crystal's structure and ground state.", "The magnetic order is undecided, since the lowest states are too close to rank with confidence."]}, "run_times": {"this_property": ["r²SCAN single point with electric field gradients, 2 runs (10 atoms, spin-polarised): 55 s (1,008 k-points) and 88 s (2,025 k-points) on 16 vCPUs (AMD EPYC)."]}}